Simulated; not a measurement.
{"formula": "Ba4Pt3Ag", "space_group": "Pmm2", "property": "relaxed structure and formation energy", "method": {"name": "r²SCAN", "program": "our DFT code", "known_error": "On alloys and other crystals with few anions or none in our tests, it missed measured formation enthalpies by 0.05 eV per atom and volumes by 1.5% on average. Its competing phases and elements may have used any of our builds. Put on one zero, their energies agreed within 0.13 meV per atom in nine of ten, but about one magnetic run in fifty ended in another state."}, "notes": ["A learned potential took the relaxation's first steps, and DFT finished it. No distortion of lower symmetry was looked for, except any that an order of spins or orbitals brings, so the crystal may be unstable against one.", "The values with spin–orbit coupling rest on a further run, with no atom moved. All the others leave it out. In our tests on six compounds, our DFT code and VASP differed by 0.01 eV per atom on average in the coupling's effect on the formation energy.", "The hull is built from a list of measured and predicted phases of these elements, in the same method. Most of those were relaxed by a learned potential and then loosely by DFT, which in a few left the potential's cell as it was.", "In our tests the cohesive energies of 22 transition metals missed by 0.4 eV per atom on average, and a compound carries its elements' errors in proportion.", "The states at the Fermi level are averaged over about 0.1 eV.", "A label such as Ba1 counts that element's sites, in the structure's order.", "The formation energy is relative to bcc Ba, fcc Pt and fcc Ag.", "Our list of phases has no other structure of this formula, so none was compared."], "structure": {"cell": {"a": 4.401, "b": 4.77, "c": 11.787}, "sites": [["Ba", "1a", 0, 0, 0], ["Ba", "1b", 0, 0.5, 0.2918], ["Ba", "1c", 0.5, 0, 0.5064], ["Ba", "1d", 0.5, 0.5, 0.766], ["Pt", "1a", 0, 0, 0.7205], ["Pt", "1b", 0, 0.5, 0.5619], ["Pt", "1c", 0.5, 0, 0.2126], ["Ag", "1d", 0.5, 0.5, 0.0785]], "relaxed_in": "r²SCAN", "before_relaxation": {"source": "a calculated one from the Alexandria database", "space_group": "Pmm2", "cell": {"a": 4.449, "b": 4.819, "c": 11.87}, "sites": [["Ba", "1a", 0, 0, 0], ["Ba", "1b", 0, 0.5, 0.292], ["Ba", "1c", 0.5, 0, 0.5061], ["Ba", "1d", 0.5, 0.5, 0.7679], ["Pt", "1a", 0, 0, 0.7189], ["Pt", "1b", 0, 0.5, 0.5647], ["Pt", "1c", 0.5, 0, 0.2125], ["Ag", "1d", 0.5, 0.5, 0.0773]]}}, "values": {"formation_energy_eV_per_atom": -0.717, "energy_above_hull_meV_per_atom": 31, "cohesive_energy_eV_per_atom": 4.22, "band_gap_eV": 0.0, "states_at_fermi_level_per_eV_per_atom": 0.31, "unenhanced_sommerfeld_coefficient_mJ_per_K2_per_mol_of_atoms": 0.73, "density_g_per_cm3": 8.34, "volume_Å3_per_atom": 30.93, "magnetic_order": "none", "formation_energy_with_spin_orbit_eV_per_atom": -0.666, "band_gap_with_spin_orbit_eV": 0.0, "states_at_fermi_level_with_spin_orbit_per_eV_per_atom": 0.32, "dimensions_of_bonding": 3, "is_polar": true, "nearest_neighbours_Å": {"Pt–Ag": 2.86, "Pt–Pt": 3.03, "Ba–Pt": 3.18}, "neighbours": {"Ba1": "3 Pt (1 at 3.29 and 2 at 3.33 Å), 4 Ag at 3.37 Å and 6 Ba (2 at 4.19 and 4 at 4.26 Å)", "Ba2": "5 Pt (1 at 3.18 and 4 at 3.38 Å), 2 Ag at 3.34 Å and 6 Ba (4 at 4.11 and 2 at 4.19 Å)", "Ba3": "7 Pt (4 at 3.31, 2 at 3.35 and 1 at 3.46 Å) and 6 Ba (2 at 3.88 and 4 at 4.11 Å)", "Ba4": "6 Pt (2 at 3.26 and 4 at 3.29 Å), 1 Ag at 3.68 Å and 6 Ba (2 at 3.88 and 4 at 4.26 Å)", "Pt1 and Pt2": "2 Pt at 3.03 Å and 7 Ba at 3.18 to 3.35 Å", "Pt3": "2 Ag at 2.86 Å (113° apart) and 7 Ba (2 at 3.33, 4 at 3.38 and 1 at 3.46 Å)", "Ag": "2 Pt at 2.86 Å (113° apart) and 7 Ba (2 at 3.34, 4 at 3.37 and 1 at 3.68 Å)"}, "lowest_mixture_of_other_formulas": [{"formula": "BaPt", "space_group": "P6_3/mmc", "share_of_atoms": 0.625, "formation_energy_eV_per_atom": -0.893, "structure_is_from": "the Materials Project"}, {"formula": "BaAg2", "space_group": "P6/mmm", "share_of_atoms": 0.188, "formation_energy_eV_per_atom": -0.291, "structure_is_from": "the Materials Project"}, {"formula": "Ba2Pt", "space_group": "R-3m", "share_of_atoms": 0.188, "formation_energy_eV_per_atom": -0.723, "structure_is_from": "Alexandria"}], "energy_above_that_mixture_meV_per_atom": 31}, "notes_on_the_results": {"notes": ["The BaAg₂ in the mixture lies 7 meV per atom below a measured form, which is in space group Imma (COD 2009180).", "No lower state came from starting with parallel spins."]}, "run_times": {"relaxation_and_ground_state": ["The learned potential PET-MAD, first guess at the structure, which DFT may not use (8 atoms): 10 s on 4 vCPUs (Intel Xeon).", "Our DFT code, r²SCAN single point, 5 runs (8 atoms): from 14 s (128 k-points, light settings) to 35 s (336 k-points) on 4 vCPUs (AMD EPYC), summing to 2.0 min.", "Our DFT code, r²SCAN relaxation (8 atoms, 168 k-points, 5 steps): 19 s on 16 vCPUs (AMD EPYC).", "Our DFT code, r²SCAN single point with band energies (8 atoms, 192 k-points, bands at 158 k-points): 20 s on 16 vCPUs (AMD EPYC).", "Our DFT code, r²SCAN single point with density of states (8 atoms, 108 k-points, 864-point k-mesh for the density of states): 26 s on 16 vCPUs (AMD EPYC).", "Our DFT code, r²SCAN+SOC single point with density of states (8 atoms, 108 k-points, 864-point k-mesh for the density of states): 51 s on 16 vCPUs (AMD EPYC).", "Together these used 40 vCPU-minutes."]}}